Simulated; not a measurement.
{"material": "amorphous Ge₂₈Si₁₇Te₂₉Se₂₆", "nominal_atomic_percent": {"Ge": 28.0, "Se": 26.0, "Si": 17.0, "Te": 29.0}, "how_its_cells_were_made": "A learned potential (a NEP) cooled 6 melts of about 100 atoms (starting temperature 1200 K) at 0.7 K/ps, under 0.3 GPa, and another, PET-MAD, annealed them. VASP, in r²SCAN+rVV10 without spin, then relaxed each glass's atoms and volume at 0 K. The melts were cooled under a load, which was chosen to bring six trial glasses near their measured densities. So fast a quench leaves more disorder than a real glass has, and the composition may really crystallise or unmix.", "cell": "Number 6 of 6. One cell's values scatter about the glass's.", "atoms_in_the_cell": {"Ge": 28, "Se": 26, "Si": 17, "Te": 29}, "structure": {"method": "A learned potential's quench, last relaxed in r²SCAN+rVV10 by our DFT code.", "cubic_cell_side_angstrom": 14.481, "positions_angstrom": {"Ge": [[10.99, 8.76, 12.56], [12.36, 11.2, 7.75], [11.89, 2.61, 0.46], [13.85, 11.11, 14.47], [1.01, 7.85, 1.89], [6.04, 6.89, 0.6], [9.57, 1.85, 12.03], [1.08, 10.16, 12.54], [1.73, 10.46, 8.72], [11.83, 7.31, 2.66], [11.48, 10.94, 1.09], [12.87, 3.27, 12.57], [4.43, 5.27, 1.67], [0.92, 2.45, 6.39], [4.83, 3.91, 6.81], [4.45, 10.27, 6.04], [11.17, 13.03, 4.04], [6.72, 11.31, 1.82], [12.87, 10.93, 10.15], [1.31, 2.22, 0.96], [8.62, 4.66, 13.44], [5.61, 10.57, 9.55], [11.22, 7.88, 9.19], [12.15, 0.13, 0.16], [4.67, 8.86, 0.18], [2.67, 3.51, 7.92], [8.34, 7.6, 1.17], [8.2, 11.16, 10.58]], "Se": [[11.84, 13.47, 7.09], [9.85, 4.17, 11.46], [13.1, 3.11, 6.3], [13.93, 2.89, 9.6], [1.18, 0.13, 6.91], [8.97, 4.49, 5.5], [3.8, 2.39, 0.73], [4.97, 0.79, 4.58], [0.2, 6.31, 7.75], [9.92, 5.98, 0.47], [10.54, 13.22, 1.36], [6.18, 2.22, 12.04], [14.22, 13.54, 0.04], [2.82, 13.6, 2.36], [2.62, 8.61, 6.62], [5.13, 10.7, 13.24], [3.05, 2.16, 9.85], [8.8, 1.06, 4.07], [5.73, 0.7, 8.21], [0.71, 2.12, 12.75], [9.35, 1.88, 7.86], [0.81, 4.69, 0.98], [1.81, 5.47, 11.14], [4.38, 10.12, 2.33], [13.41, 14.1, 3.85], [13.28, 8.55, 10.28]], "Si": [[2.08, 5.65, 8.86], [13.88, 13.54, 5.98], [8.23, 2.36, 5.91], [6.87, 14.3, 3.76], [3.53, 7.45, 8.35], [5.96, 1.9, 6.31], [5.6, 6.9, 7.52], [7.27, 5.45, 4.25], [2.97, 11.5, 13.53], [4.03, 0.15, 0.7], [7.6, 0.8, 11.21], [1.34, 3.25, 10.89], [13.34, 4.51, 8.08], [5.3, 5.86, 5.45], [14.29, 4.49, 3.02], [7.89, 0.39, 8.88], [2.75, 11.52, 1.42]], "Te": [[10.81, 9.29, 6.99], [11.04, 5.42, 8.33], [13.91, 6.64, 4.28], [3.39, 13.9, 12.88], [0.51, 12.32, 10.55], [3.85, 8.74, 10.49], [2.38, 7.93, 13.91], [3.67, 6.72, 3.83], [9.19, 7.76, 10.79], [6.7, 9.17, 7.4], [9.22, 9.86, 14.45], [11.94, 0.73, 11.96], [3.8, 12.08, 8.08], [11.92, 3.55, 2.88], [6.32, 4.83, 8.79], [6.64, 3.92, 2.43], [13.23, 7.77, 0.41], [11.56, 10.13, 3.55], [6.55, 14.09, 1.19], [8.24, 7.8, 3.78], [6.37, 5.76, 12.76], [8.6, 12.54, 8.32], [0.12, 11.1, 6.35], [7.53, 13.07, 12.33], [7.33, 11.94, 4.4], [1.69, 3.08, 3.98], [10.94, 11.49, 11.8], [9.17, 2.27, 0.16], [0.6, 10.62, 2.4]]}}, "density": {"method": "The volume that VASP's r²SCAN+rVV10 gave after the learned potential's quench.", "known_error": "It was about 4% under the measured density in 32 chalcogenide glasses and films.", "g_per_cm3": 4.52}, "thermal_conductivity": {"method": "Calculated by the harmonic theory of Allen and Feldman, in r²SCAN+rVV10 without spin, by our plane-wave PAW DFT code. That relaxed the cell's atoms again at its volume, to 0.003 eV/Å, and found its force constants by perturbation theory, at 300 eV and Γ. They were interpolated to 4×4×4 wavevectors, with the long-ranged forces of the Born charges. A mode's diffusivity sums its couplings to the others by the heat flux, and we gave that sum's delta function a Gaussian's standard deviation of 0.4 meV, which is four spacings of the lower half of the modes. The modes have Bose–Einstein statistics, and the structure is frozen at every temperature. Anharmonicity, the long free paths of sound waves, any electrons' heat and a film's interfaces are left out.", "known_error": "It usually reads low, and it failed its check on changes. For about 35 chalcogenide glasses and films at room temperature, it gave a median of about 0.75 of the measured value, and 0.6 to 1.15 for eight in ten. Most bulk selenides read about 0.7, as did Ge₂Sb₂Te₅, the best-measured film, while one laboratory's films and two Te-rich glasses mostly read high. It followed the changes among bulk Ge–Ga–Se glasses, but among like tellurides it did worse than assuming none. Other temperatures are unchecked, and many such glasses soften or crystallise below 600 K.", "at_300_k_w_per_m_k": 0.145, "along_x_y_and_z_at_300_k_w_per_m_k": [0.129, 0.158, 0.148], "by_temperature_w_per_m_k": {"100 K": 0.133, "150 K": 0.14, "200 K": 0.142, "250 K": 0.144, "300 K": 0.145, "400 K": 0.146, "500 K": 0.146, "600 K": 0.146}}, "dielectric_response": {"method": "Perturbation theory in r²SCAN+rVV10 by our DFT code, on one shifted k-point, with the ions' part from the harmonic modes at Γ. One soft mode can dominate that part in a cell.", "known_error": "These weren't checked against measurements, and defect levels in a quenched cell's gap can inflate them. In 99 chalcogenide cells the electronic constant was a median 6% above that of a method in VASP, and the static one 9%. In this cell, the program warned that the k-points may be too few for this response.", "electronic_dielectric_constant": 10.8, "static_dielectric_constant": 17.5, "mean_born_charges_e": {"Ge": 1.86, "Se": -1.69, "Si": 1.83, "Te": -1.35}}, "run_times": ["r²SCAN+rVV10 relaxation, perturbation theory with a field and Allen–Feldman sums in our DFT code (100 atoms): 985 s on 16 vCPUs (AMD EPYC)."]}